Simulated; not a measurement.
{"material": "amorphous SiO₂/largely crystalline HfO₂ with an oxide layer of 75% Sn and 25% Li", "family": "dipole layers between amorphous silica and largely crystalline hafnia", "design": {"dopant": "Sn", "codopant": "Li", "share": 25}, "added_cations_1e14_per_cm2": {"Li": 1.81, "Sn": 5.44}, "method": "Learned potentials made this structure. NEP89 quenched the two films, and PET-MAD relaxed them, and then, with every mass set to 25 u, melted the middle of the stack at 5000 K, held it at 3200 K for 4.5 ps, cooled it to 1400 K in 9 ps and then to 100 K, and relaxed it. r²SCAN at 500 eV (PAW, Γ point, dipole correction) then relaxed it for up to 12 steps, towards 0.12 eV/Å. Atoms tagged 0 stayed where the potentials put them, and those tagged 2 moved as one body. The undoped stacks' and crystalline oxides' values were calculated beforehand in the DFT code, with the same PAW files. A threshold shift is the vacuum step of a blank, which is the same stack with a layer of HfO₂, less this stack's.", "check_against_measurements": "This method missed its check: for six elements, differences between mean shifts were 0.32 V off, where 0.25 was allowed and predicting no change gives 0.44. That supports a large change's direction, and not its size. The other quantities are unchecked. No measured shift was compared for Li. No measured shift was compared for Sn.", "limits": "There is no silicon channel, gate metal or fixed charge, and the layer was put at the interface by hand. The potentials have no explicit long-range electrostatics. PET-MAD's energies favour large dipoles more than r²SCAN's do, so it probably exaggerates differences between layers. The slab's free faces can set its gap. The melt's height is fixed by an assumed volume for each oxide, which the added thickness mostly repeats.", "note": "This is one small glass. Its step scatters from glass to glass by 0.6 to 1.2 V, depending on the layer, so only the mean of many is a prediction. A state's shares are as the DFT code divides it among the atoms, and another division would give other shares.", "zero_of_the_shifts": "The blank only adds HfO₂ to HfO₂, which should shift nothing, yet its vacuum step lies 0.26 ± 0.05 V from that of the stack with no layer, for an unknown cause. So the zero of these shifts is unsure by about that much, and those from the blank were mostly more negative than the measured ones.", "threshold_shift_of_all_cells_V": {"mean": -0.307, "standard_error": 0.076, "cells": 122, "mean_from_the_stack_with_no_layer": -0.059}, "r2SCAN": {"vacuum_step_hafnia_less_silica_eV": 0.436, "slab_gap_eV": 2.191, "highest_filled_state_shares": {"O": 0.96, "Si": 0.0, "Hf": 0.03, "Sn": 0.01, "Li": 0.0}, "lowest_empty_state_shares": {"O": 0.54, "Si": 0.03, "Hf": 0.03, "Sn": 0.4, "Li": 0.0}, "threshold_shift_V": -2.131, "largest_force_left_eV_per_angstrom": 0.109, "dopants": {"Li": {"effective_coordination_number": 3.28, "oxygen_bond_angstrom": 2.019, "share_of_its_oxygens_on_Si": 0.43, "share_of_its_oxygens_on_Hf": 0.57}, "Sn": {"effective_coordination_number": 4.74, "oxygen_bond_angstrom": 2.008, "share_of_its_oxygens_on_Si": 0.3, "share_of_its_oxygens_on_Hf": 0.7}}, "Si_O_Si_bridges": 42, "oxygens_on_one_Si": 12, "O_O_bonds": 0}, "structure_from_the_learned_potentials": {"cell_angstrom": [10.5, 10.5, 29.0], "elements": "O O O O O Si Si O O O O O O O Si O O Si O O O Si Si Si Si O O Si O O O Si O Si O O O O O O O Si O O O Si O Si O O Si Si O O Si O Si O O Si Si O O O Si O Si O O Si O Si O O O O Hf Hf O Hf Hf O O O O O O O O Hf O O Hf Hf O Hf O Hf Hf O O O Hf O Hf Hf O Hf O Hf O O O O Hf O Hf Hf O Hf O Hf O Hf O O O O O O O O O O O O O O O Hf Hf Hf O O O Sn Sn Sn Li O O O Sn O O Sn O O O O Sn O O O Li", "tags": "000100001100000111100001011101001111100100100110101111101101001110011110211212212211111222212122211111211222112122121222111211122212112221212112111111111111111111111", "positions_angstrom": [[8.595, 2.858, 5.289], [7.49, 2.323, 7.599], [4.572, 2.184, 7.884], [2.691, 8.651, 13.172], [8.938, 7.068, 8.54], [7.246, 3.088, 6.19], [4.482, 1.883, 6.294], [7.182, 4.684, 6.473], [8.052, 3.454, 12.302], [4.692, 10.446, 9.614], [0.291, 10.341, 7.954], [3.583, 8.041, 5.837], [9.866, 8.601, 6.247], [5.073, 6.066, 6.401], [10.054, 2.414, 5.891], [10.078, 4.803, 11.698], [2.012, 5.085, 12.115], [4.277, 1.574, 9.361], [4.545, 4.075, 12.418], [5.875, 2.416, 5.61], [7.478, 7.368, 6.439], [3.532, 6.531, 6.441], [8.811, 2.454, 8.521], [4.171, 9.116, 13.502], [6.568, 6.095, 6.976], [8.776, 3.598, 9.643], [10.056, 2.722, 14.619], [2.898, 1.225, 14.131], [2.935, 6.519, 7.962], [3.505, 5.033, 10.034], [10.207, 0.818, 5.553], [3.209, 9.513, 6.425], [4.182, 6.488, 12.36], [0.657, 8.89, 11.173], [6.459, 10.289, 15.281], [2.847, 2.427, 15.227], [8.919, 1.099, 9.428], [2.65, 5.409, 5.628], [6.499, 6.269, 8.597], [4.932, 2.351, 10.592], [4.184, 0.282, 6.049], [2.167, 3.931, 6.168], [0.985, 5.593, 9.661], [8.343, 9.506, 8.066], [10.048, 2.59, 7.501], [7.669, 6.796, 9.618], [6.029, 1.957, 13.097], [9.527, 10.202, 8.963], [7.902, 5.69, 10.72], [0.786, 3.398, 5.465], [3.569, 5.158, 11.677], [7.795, 9.65, 14.646], [9.96, 9.211, 10.114], [2.105, 9.24, 10.442], [0.784, 5.742, 11.279], [2.064, 4.099, 7.803], [3.029, 10.05, 9.441], [4.09, 0.075, 14.262], [1.741, 9.798, 5.829], [8.666, 4.31, 11.115], [8.673, 8.107, 7.271], [3.147, 9.31, 8.027], [1.451, 0.564, 14.37], [5.246, 9.026, 12.26], [6.752, 8.328, 12.174], [3.262, 2.797, 5.764], [2.335, 5.307, 8.874], [7.129, 8.14, 10.515], [7.691, 9.342, 13.014], [4.781, 2.459, 12.24], [6.855, 6.898, 12.888], [0.245, 10.005, 6.363], [3.946, 2.745, 23.644], [7.994, 9.394, 19.66], [2.934, 10.056, 19.31], [1.504, 2.744, 23.705], [8.777, 0.591, 19.564], [2.653, 4.494, 23.279], [9.153, 7.994, 21.69], [10.223, 1.16, 16.169], [0.065, 6.243, 22.18], [9.194, 9.749, 23.641], [7.791, 6.728, 18.179], [0.99, 0.7, 17.804], [0.614, 7.311, 11.491], [5.298, 9.684, 20.108], [2.339, 5.212, 15.426], [9.193, 2.748, 23.643], [6.752, 2.746, 23.698], [2.652, 0.994, 23.278], [6.433, 0.996, 21.88], [6.961, 1.474, 19.25], [7.899, 4.496, 23.272], [4.024, 4.362, 19.355], [1.504, 9.742, 23.703], [0.067, 2.746, 22.174], [9.156, 1.002, 21.687], [7.855, 2.314, 13.961], [1.604, 1.123, 19.664], [4.976, 6.256, 19.961], [0.099, 9.616, 15.958], [4.773, 8.155, 14.717], [2.652, 7.993, 23.28], [5.15, 2.876, 20.177], [1.57, 9.222, 17.714], [5.315, 6.246, 22.17], [6.429, 4.496, 21.881], [7.9, 7.995, 23.272], [1.59, 7.739, 16.279], [6.015, 6.092, 17.477], [3.905, 0.996, 21.693], [7.284, 2.914, 15.68], [6.753, 6.246, 23.696], [3.946, 9.748, 23.65], [8.958, 7.642, 19.466], [3.904, 8.0, 21.693], [4.137, 8.11, 19.537], [7.902, 0.996, 23.27], [1.181, 0.995, 21.889], [0.068, 9.744, 22.174], [8.79, 1.134, 17.52], [10.38, 4.371, 18.8], [0.494, 2.993, 17.038], [5.315, 2.746, 22.171], [2.375, 7.599, 18.755], [3.14, 2.263, 18.964], [10.212, 6.101, 19.989], [1.179, 4.496, 21.893], [1.506, 6.243, 23.711], [3.948, 6.246, 23.647], [0.13, 10.122, 20.06], [6.754, 9.747, 23.698], [3.061, 9.946, 16.576], [10.156, 8.327, 18.08], [9.15, 4.502, 21.688], [3.902, 4.5, 21.69], [9.194, 6.245, 23.652], [0.192, 2.594, 19.987], [1.181, 7.99, 21.892], [4.848, 1.034, 19.42], [5.314, 9.747, 22.175], [9.868, 7.483, 16.19], [5.224, 8.137, 17.71], [6.431, 7.997, 21.881], [2.679, 1.163, 9.406], [7.198, 2.678, 17.648], [4.986, 9.691, 16.409], [1.167, 3.7, 15.327], [3.143, 1.549, 17.027], [8.741, 0.528, 14.605], [8.164, 8.374, 15.538], [5.809, 4.129, 18.058], [2.126, 6.083, 17.272], [5.129, 0.951, 17.447], [3.336, 1.799, 12.65], [5.321, 6.34, 13.958], [2.037, 4.715, 18.838], [10.45, 7.399, 14.324], [8.588, 3.835, 18.402], [4.036, 5.7, 17.658], [1.016, 9.058, 14.171], [0.05, 5.694, 17.112], [6.104, 5.67, 15.553], [0.271, 9.724, 12.449], [6.41, 9.645, 9.462]]}, "structure_after_r2SCAN": {"cell_angstrom": [10.5, 10.5, 29.0], "elements": "O O O O O Si Si O O O O O O O Si O O Si O O O Si Si Si Si O O Si O O O Si O Si O O O O O O O Si O O O Si O Si O O Si Si O O Si O Si O O Si Si O O O Si O Si O O Si O Si O O O O Hf Hf O Hf Hf O O O O O O O O Hf O O Hf Hf O Hf O Hf Hf O O O Hf O Hf Hf O Hf O Hf O O O O Hf O Hf Hf O Hf O Hf O Hf O O O O O O O O O O O O O O O Hf Hf Hf O O O Sn Sn Sn Li O O O Sn O O Sn O O O O Sn O O O Li", "tags": "000100001100000111100001011101001111100100100110101111101101001110011110211212212211111222212122211111211222112122121222111211122212112221212112111111111111111111111", "positions_angstrom": [[8.595, 2.858, 5.289], [7.49, 2.323, 7.599], [4.572, 2.184, 7.884], [2.734, 8.667, 12.997], [8.938, 7.068, 8.54], [7.246, 3.088, 6.19], [4.482, 1.883, 6.294], [7.182, 4.684, 6.473], [8.017, 3.449, 12.191], [4.668, 10.472, 9.615], [0.291, 10.341, 7.954], [3.583, 8.041, 5.837], [9.866, 8.601, 6.247], [5.073, 6.066, 6.401], [10.054, 2.414, 5.891], [10.091, 4.793, 11.691], [2.031, 5.073, 12.084], [4.265, 1.595, 9.354], [4.562, 4.076, 12.386], [5.875, 2.416, 5.61], [7.478, 7.368, 6.439], [3.532, 6.531, 6.441], [8.811, 2.454, 8.521], [4.207, 9.14, 13.338], [6.568, 6.095, 6.976], [8.807, 3.637, 9.591], [10.092, 2.746, 14.386], [2.928, 1.242, 13.949], [2.935, 6.519, 7.962], [3.507, 5.006, 10.002], [10.207, 0.818, 5.553], [3.209, 9.513, 6.425], [4.209, 6.499, 12.258], [0.656, 8.884, 11.15], [6.495, 10.287, 15.08], [2.91, 2.482, 14.992], [8.922, 1.103, 9.425], [2.65, 5.409, 5.628], [6.499, 6.269, 8.597], [4.986, 2.414, 10.506], [4.184, 0.282, 6.049], [2.167, 3.931, 6.168], [0.978, 5.575, 9.646], [8.343, 9.506, 8.066], [10.048, 2.59, 7.501], [7.676, 6.801, 9.599], [6.053, 1.928, 12.977], [9.527, 10.202, 8.963], [7.939, 5.714, 10.701], [0.786, 3.398, 5.465], [3.586, 5.151, 11.64], [7.85, 9.663, 14.487], [9.947, 9.205, 10.104], [2.078, 9.257, 10.388], [0.794, 5.734, 11.267], [2.064, 4.099, 7.803], [3.014, 10.083, 9.425], [4.129, 0.104, 14.066], [1.741, 9.798, 5.829], [8.686, 4.328, 11.07], [8.673, 8.107, 7.271], [3.147, 9.31, 8.027], [1.501, 0.568, 14.246], [5.284, 9.049, 12.105], [6.776, 8.338, 12.085], [3.262, 2.797, 5.764], [2.335, 5.307, 8.874], [7.142, 8.153, 10.436], [7.747, 9.365, 12.853], [4.813, 2.472, 12.154], [6.85, 6.917, 12.8], [0.245, 10.005, 6.363], [4.024, 2.738, 23.38], [8.086, 9.43, 19.381], [2.987, 10.022, 19.09], [1.582, 2.738, 23.44], [8.876, 0.619, 19.31], [2.732, 4.487, 23.015], [9.232, 7.987, 21.426], [10.333, 1.178, 15.945], [0.143, 6.236, 21.916], [9.272, 9.742, 23.376], [7.877, 6.745, 17.977], [1.084, 0.715, 17.58], [0.64, 7.303, 11.431], [5.376, 9.682, 19.846], [2.384, 5.25, 15.126], [9.272, 2.741, 23.379], [6.83, 2.739, 23.433], [2.731, 0.987, 23.014], [6.512, 0.989, 21.615], [7.037, 1.478, 18.981], [7.978, 4.488, 23.007], [4.084, 4.339, 19.101], [1.582, 9.735, 23.439], [0.145, 2.739, 21.91], [9.234, 0.995, 21.422], [7.902, 2.29, 13.83], [1.706, 1.122, 19.432], [5.05, 6.261, 19.647], [0.131, 9.609, 15.803], [4.791, 8.178, 14.554], [2.731, 7.986, 23.016], [5.232, 2.875, 19.922], [1.6, 9.216, 17.511], [5.393, 6.239, 21.906], [6.507, 4.489, 21.616], [7.978, 7.988, 23.008], [1.64, 7.751, 16.014], [6.069, 6.122, 17.362], [3.984, 0.989, 21.428], [7.305, 2.961, 15.494], [6.831, 6.24, 23.432], [4.024, 9.741, 23.386], [9.034, 7.669, 19.255], [3.983, 7.993, 21.429], [4.174, 8.14, 19.307], [7.981, 0.989, 23.006], [1.26, 0.988, 21.624], [0.147, 9.736, 21.909], [8.894, 1.194, 17.286], [10.488, 4.386, 18.609], [0.614, 2.995, 16.784], [5.394, 2.739, 21.907], [2.449, 7.578, 18.472], [3.213, 2.268, 18.73], [10.299, 6.112, 19.74], [1.258, 4.49, 21.629], [1.584, 6.236, 23.447], [4.027, 6.239, 23.383], [0.216, 10.098, 19.787], [6.832, 9.74, 23.434], [3.09, 9.909, 16.332], [10.245, 8.259, 17.851], [9.229, 4.495, 21.424], [3.98, 4.493, 21.426], [9.272, 6.238, 23.387], [0.252, 2.571, 19.724], [1.26, 7.983, 21.627], [4.948, 1.038, 19.177], [5.393, 9.74, 21.91], [9.874, 7.437, 15.991], [5.257, 8.132, 17.495], [6.509, 7.99, 21.617], [2.666, 1.196, 9.384], [7.297, 2.74, 17.453], [5.022, 9.692, 16.208], [1.208, 3.742, 15.073], [3.184, 1.567, 16.8], [8.799, 0.528, 14.457], [8.197, 8.379, 15.37], [5.898, 4.15, 17.871], [2.199, 6.078, 17.004], [5.13, 0.941, 17.208], [3.346, 1.794, 12.45], [5.325, 6.336, 13.874], [2.104, 4.719, 18.602], [10.468, 7.38, 14.137], [8.69, 3.893, 18.16], [4.083, 5.62, 17.336], [1.119, 9.002, 14.109], [0.136, 5.652, 16.85], [6.227, 5.743, 15.425], [0.287, 9.71, 12.429], [6.381, 9.67, 9.491]]}, "run_times": ["melt and quench of 2 cells with the learned potential PET-MAD, 64 runs (165 atoms): 2,043 to 7,352 s each on 4 vCPUs (AMD EPYC, Intel Xeon).", "r²SCAN relaxation, 126 runs (165 atoms): 115 to 735 s each on 16 vCPUs (AMD EPYC, Intel Xeon).", "HSE06 single point, 3 runs (165 atoms): 440 to 572 s each on 16 vCPUs (AMD EPYC)."]}